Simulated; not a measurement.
{"formula": "SrHI3O9", "space_group": "P2_1/c", "property": "relaxed structure and ground state", "method": {"name": "revPBE", "program": "dft", "in_general": "The crystal is relaxed with density functional theory in a plane-wave PAW code, using revPBE, a GGA functional, with spin. DFT starts from a learned potential's guess (PET-MAD or PET-OMat) where that lies near the starting structure, and from the starting structure too where the guess goes far. A few collinear magnetic orders are tried wherever a moment survives, and the relaxation keeps the starting symmetry unless such an order lowers it. All this is at 0 K, for perfectly ordered crystals, without zero-point energy, spin–orbit coupling, a Hubbard U or long-range dispersion forces."}, "values": {"volume_Å3_per_atom": 17.64, "density_g_per_cm3": 4.12, "formation_energy_eV_per_atom": -0.694, "band_gap_eV": 3.35, "least_direct_gap_eV": 3.35, "magnetic_order": "none"}, "structure": {"cell": {"a": 7.453, "b": 17.117, "c": 7.749, "beta": 91.82}, "sites": [["Sr", "4e", 0.2251, 0.0486, 0.3556], ["H", "4e", 0.0801, 0.6311, 0.8478], ["I", "4e", 0.1461, 0.2332, 0.0251], ["I", "4e", 0.2729, 0.5216, 0.3613], ["I", "4e", 0.3925, 0.6825, 0.8986], ["O", "4e", 0.1218, 0.5093, 0.1704], ["O", "4e", 0.1241, 0.1861, 0.2383], ["O", "4e", 0.1332, 0.1646, 0.5965], ["O", "4e", 0.186, 0.0503, 0.0118], ["O", "4e", 0.1983, 0.6093, 0.8126], ["O", "4e", 0.2405, 0.7517, 0.5037], ["O", "4e", 0.393, 0.2253, 0.0021], ["O", "4e", 0.4704, 0.6169, 0.07], ["O", "4e", 0.479, 0.0252, 0.791]], "relaxed_in": "revPBE", "starting_structure": "a calculated one from the Open Quantum Materials Database", "before_relaxation": {"space_group": "P2_1/c", "cell": {"a": 6.987, "b": 15.782, "c": 7.273, "beta": 93.35}, "sites": [["Sr", "4e", 0.2431, 0.0421, 0.3818], ["H", "4e", 0.044, 0.6308, 0.8079], ["I", "4e", 0.1469, 0.2299, 0.0326], ["I", "4e", 0.2676, 0.5269, 0.3857], ["I", "4e", 0.3812, 0.6879, 0.8569], ["O", "4e", 0.1152, 0.5178, 0.1747], ["O", "4e", 0.1366, 0.1853, 0.27], ["O", "4e", 0.1562, 0.1611, 0.6247], ["O", "4e", 0.1704, 0.0576, 0.0233], ["O", "4e", 0.1725, 0.6124, 0.7589], ["O", "4e", 0.215, 0.7399, 0.4627], ["O", "4e", 0.4126, 0.218, 0.0163], ["O", "4e", 0.4408, 0.6156, 0.046], ["O", "4e", 0.4823, 0.0265, 0.8063]]}}, "notes_on_the_results": {"notes": ["Relaxed SrHI₃O₉: space group P2_1/c, 56 atoms in the primitive cell, 17.64 Å³ per atom, 4.12 g/cm³", "Neighbours: Sr has 8 O at 2.60 to 2.83 Å. H has 1 O at 1.00 Å, and faces 1 O at 1.76 Å (O–H···O 177°). I1 and I2 have 3 O at 1.83 to 1.86 Å [IO₃ trigonal pyramid]. I3 has 4 O (3 at 1.81 to 2.01 and 1 at 2.36 Å). O1 has 1 I at 1.84 Å and 2 Sr at 2.67 and 2.76 Å. O2, O4, O8 and O9 have 1 I at 1.82 to 1.85 Å and 1 Sr at 2.60 to 2.81 Å. O3 has 1 H at 1.76 Å on another atom, 1 I at 1.84 Å and 1 Sr at 2.83 Å. O5 has 1 H at 1.00 Å, 1 I at 2.01 Å and 1 Sr at 2.73 Å. O6 has 1 I at 1.81 Å. O7 has 2 I at 1.86 and 2.36 Å (126° apart).", "DFT ends in this structure from a learned potential's guess, which lay near the starting structure.", "Formation energy: −0.694 eV per atom, from fcc Sr (space group Fm-3m, ferromagnetic in revPBE, unlike the real metal), H₂ molecules, solid I₂ (space group Cmce) and O₂ molecules.", "Magnetism: no moments survive from a start with parallel spins.", "Band gap (revPBE): 3.35 eV, direct, at the zone-boundary point k = (0.5, 0, 0). Here k is in the reciprocal axes of the conventional cell."]}, "run_times": {"this_calculation": ["The learned potential PET-MAD, first guess at the structure, which DFT may not use (56 atoms): 27 s on 4 vCPUs (AMD EPYC).", "revPBE single point, 2 runs (56 atoms): 21 s (12 k-points, spin-polarised) and 35 s (48 k-points) on 16 vCPUs (AMD EPYC).", "revPBE relaxation, 2 runs (56 atoms, 12 k-points): 20 s (2 steps) and 62 s (13 steps) on 16 vCPUs (Intel Xeon).", "revPBE single point with band energies, 2 runs (56 atoms, 12 k-points): 17 s (bands at 24 k-points) and 93 s (bands at 43 k-points) on 16 vCPUs.", "Together these used 68 vCPU-minutes."]}}